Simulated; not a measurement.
{"formula": "Ca2CuScO3Se", "space_group": "P4/nmm", "property": "band gap under pressure", "method": {"name": "r²SCAN, from cells of slightly less and more volume with the shape and atoms relaxed, at 0 K", "program": "dft", "known_error": "In our tests of r²SCAN on nine mostly stiff crystals without moments, the gap's dE/d ln V was on average 1.0 eV from the measured one and its dE/dP 7 meV per GPa, though a soft crystal's error per GPa can be many times that."}, "notes": ["The remaining notes are on the crystal's structure and ground state.", "r²SCAN puts Cu's and Ag's filled d levels too high, so such a compound's gap is typically 0.8 to 1.5 eV too narrow, and can close."], "caution": "Some of these results are doubtful; see the notes after them.", "values": {"gap_slope_with_pressure_meV_per_GPa": 68.8, "gap_slope_with_log_volume_eV": -6.63, "least_direct_gap_slope_with_log_volume_eV": -6.63, "hydrostatic_bulk_modulus_GPa": 96.3}, "structure": {"origin_choice": 2, "cell": {"a": 3.996, "c": 15.088}, "sites": [["Ca", "2c", 0.25, 0.25, 0.1944], ["Ca", "2c", 0.25, 0.25, 0.4166], ["Cu", "2a", 0.75, 0.25, 0], ["Sc", "2c", 0.25, 0.25, 0.6918], ["O", "2c", 0.25, 0.25, 0.5609], ["O", "4f", 0.75, 0.25, 0.2868], ["Se", "2c", 0.25, 0.25, 0.9002]], "relaxed_in": "r²SCAN", "starting_structure": "a calculated one from the Open Quantum Materials Database"}, "ground_state": {"method": "r²SCAN", "program": "dft", "energy_above_hull_meV_per_atom": 87, "band_gap_eV": 1.88, "magnetic_order": "none"}, "notes_on_the_results": {"notes": ["With 2% less and more volume (steps of 0.02 in ln V), and the shape and atoms relaxed, the pressure changes by +2.02 and −1.84 GPa, which is a bulk modulus of 96.3 GPa. Each 1% of volume changes a by 0.26% and c by 0.47%.", "The r²SCAN gap changes by +133 meV when squeezed and by −132 meV when stretched, so dE/d ln V is −6.63 eV and dE/dP is 68.8 meV per GPa.", "The gap stays direct, so the least direct gap has nearly the same slope.", "A small strain leads to a lower energy, so the structure may be unstable, and these results are for it with its symmetry kept."]}, "run_times": {"this_property": ["r²SCAN relaxation in a fixed cell, 5 runs (16 atoms, 196 k-points): from 12 s (2 steps) to 39 s (6 steps) on 16 vCPUs, summing to 1.7 min.", "r²SCAN single point with band energies, 3 runs (16 atoms, bands at 29 k-points): from 9 s (36 k-points) to 10 s (32 k-points) on 4 vCPUs (AMD EPYC), summing to 29 s.", "Together these used 30 vCPU-minutes."]}}